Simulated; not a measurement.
{"formula": "GeNb2Se4", "space_group": "P2_1/c", "property": "refractive index and optical absorption", "method": {"name": "r²SCAN+rVV10 by independent particles, moved to HSE06's gap, without excitons, local fields, phonons or spin–orbit coupling", "program": "dft", "known_error": "In our tests on 54 crystals with direct gaps over 1.2 eV, it missed the refractive index measured below the gap by 3% on average, while Abbe numbers were about a quarter too high, and absorption near the edge was often only half the measured."}, "notes": ["Local fields would lower the index and the absorption most for light polarised perpendicular to its layers. In our tests on four layered semiconductors, that index less the one within the layers was 0.2 to 0.6 too high, so a large birefringence may be half the real one, and a small one many times too small or of the wrong sign."], "caution": "Some of these results are doubtful; see the notes after them.", "structure": {"cell": {"a": 6.15, "b": 7.711, "c": 13.78, "beta": 108.56}, "sites": [["Ge", "4e", 0.2503, 0.1261, 0.2507], ["Nb", "4e", 0.1432, 0.0339, 0.7496], ["Nb", "4e", 0.3567, 0.7139, 0.7501], ["Se", "4e", 0.0551, 0.2389, 0.3816], ["Se", "4e", 0.1315, 0.7365, 0.3811], ["Se", "4e", 0.3683, 0.5145, 0.1182], ["Se", "4e", 0.4442, 0.0148, 0.1192]], "relaxed_in": "r²SCAN+rVV10", "starting_structure": "a guess, made by putting other elements into another crystal's structure, and relaxing or resizing it with learned potentials"}, "values": {"refractive_index_at_long_wavelengths": 4.31, "electronic_permittivity": 18.5, "refractive_index_at_589_nm": 4.11, "refractive_index_at_589_nm_by_polarisation": {"nearly perpendicular to the ab plane": 3.37, "along b": 4.16, "at 3° from a": 4.77}, "birefringence_at_long_wavelengths": 1.554, "birefringence_at_589_nm": 1.401, "abbe_number": null, "onset_of_direct_absorption_at_1_per_μm_eV": 0.34, "onset_above_band_gap_eV": 0.12, "onset_of_direct_absorption_at_10_per_μm_eV": 0.8, "direct_absorption_at_589_nm_per_μm": 17, "efficiency_of_an_ideal_solar_cell_0.5_μm_thick_by_direct_absorption_percent": 2.0}, "ground_state": {"method": "r²SCAN+rVV10", "program": "dft", "energy_above_hull_meV_per_atom": 20, "magnetic_order": "none"}, "notes_on_the_results": {"notes": ["Every transition is moved up by 0.15 eV, which makes the least direct gap 0.34 eV, as in HSE06. The band gap in HSE06 is 0.22 eV, and without phonons nothing is absorbed between the two.", "The transition across r²SCAN+rVV10's least direct gap, at Γ, is weak: its Kane energy 2|p|²/m is 0.87 eV, as a mean over polarisations. The first transition at that point whose mean Kane energy is 1 eV or more lies 1.00 eV higher.", "Some polarisation reaches 1 per μm at 0.34 eV, and at 0.55 eV all of them do, a spread of 0.21 eV. The first polarisation lies along b and the last at 3° from a, 90° apart.", "Up to 7 eV, the mean ε₂, smoothed by 0.1 eV, has peaks of 8.7 at 0.8 eV, 8.1 at 1.3 eV and 14 at 4.5 eV.", "Light of 589 nm lies above the direct gap, so the index there is the real part of a complex one, which we haven't tested and which can change fast with the wavelength. The mean index rises by 0.0583 from 656 to 486 nm, for an Abbe number of 53.5, which doesn't count, since the crystal absorbs at or near those wavelengths.", "Sunlight (AM1.5G) offers 69.0 mA/cm² above the band gap of 0.22 eV, of which a film 500 nm thick on a mirror, with no reflection at its front, absorbs 67.7 by direct transitions. With only the radiative loss of a perfect absorber with that gap, a film's efficiency would be 2.0%.", "The onsets share the error of HSE06's gap. In our tests on 27 semiconductors to which it gave under 1 eV, HSE06 missed the measured gap by 0.2 eV on average.", "The remaining notes are on the crystal's structure and ground state.", "In r²SCAN+rVV10, a gap as narrow as this crystal's is often half the real one, or less."]}, "run_times": {"this_property": ["HSE06 single point with band energies, 3 runs (28 atoms, 30 k-points): from 62 s (bands at 4 k-points) to 76 s (bands at 5 k-points) on 32 vCPUs (AMD EPYC), summing to 3.5 min.", "HSE06 single point (28 atoms, 30 k-points): 43 s on 32 vCPUs (AMD EPYC).", "r²SCAN+rVV10 single point with independent-particle optics (28 atoms, 112 k-points, 364 bands, k·p interpolation between the k-points): 3.0 min on 16 vCPUs (AMD EPYC).", "r²SCAN+rVV10 single point with independent-particle optics (28 atoms, 112 k-points, 1 k-point for the optics, 75 empty bands): 69 s on 16 vCPUs (AMD EPYC).", "Together these used 3.4 vCPU-hours."]}}